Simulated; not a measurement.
{"formula": "SrTeO3·H2O", "space_group": "P2_1/c", "property": "Seebeck coefficient against doping and temperature", "of": {"carriers": "holes"}, "method": {"name": "Boltzmann equation at a constant relaxation time, on HSE06's bands with spin–orbit coupling, as our own script fitted them to its levels and r²SCAN's", "program": "The DFT code and BoltzTraP2 26.3.1", "known_error": "In our only tests with gaps over 1 eV in r²SCAN, on three oxides and TiCoSb, whose gaps reach 2.2 eV, it fell short of all 14 measured coefficients, typically by a third."}, "notes": ["BoltzTraP2 interpolated the bands from 119 k-points that symmetry leaves distinct, and misses further points near the edges by about 1 meV.", "Each mass is that of one parabolic band with as many holes and the same conductivity or Seebeck coefficient.", "The values without an axis are for grains of all orientations side by side. In so low a symmetry the axes are the conductivity's principal ones, which are found anew at each doping and temperature.", "While one sign of carrier conducts, the coefficient depends on how the relaxation time changes with energy, and not on its length. The second set of values has scattering in proportion to the density of states, which in doped crystals missed measurements by more, nearly always falling short, and sometimes had the wrong sign.", "Doping only moves the Fermi level in the static crystal's bands, which is crude at 10²¹ per cm³. Phonon drag and polarons are left out, and whether the crystal can be so doped or so heated isn't calculated.", "The remaining notes are on the crystal's structure and ground state.", "The gap in r²SCAN+rVV10 is typically 20 to 30% too narrow, by our tests."], "caution": "Some of these results are doubtful; see the notes after them.", "structure": {"cell": {"a": 7.647, "b": 7.13, "c": 8.286, "beta": 107.27}, "sites": [["Sr", "4e", 0.1028, 0.143, 0.3361], ["H", "4e", 0.3039, 0.053, 0.709], ["H", "4e", 0.4913, 0.0817, 0.6688], ["Te", "4e", 0.2909, 0.6801, 0.5076], ["O", "4e", 0.0669, 0.6924, 0.9493], ["O", "4e", 0.2002, 0.0187, 0.8571], ["O", "4e", 0.2801, 0.5806, 0.7135], ["O", "4e", 0.357, 0.0832, 0.616]], "relaxed_in": "r²SCAN+rVV10", "starting_structure": "a calculated one from the Materials Project"}, "values": {"net_doping_per_cm3": [1e+18, 1e+19, 1e+20, 1e+21], "seebeck_coefficient_microvolt_per_K": {"300 K": [677, 479, 285, 108], "600 K": [753, 555, 357, 164], "900 K": [794, 596, 397, 201]}, "seebeck_coefficient_with_scattering_by_density_of_states_microvolt_per_K": {"300 K": [608, 410, 219, 65], "600 K": [706, 507, 310, 124], "900 K": [765, 567, 370, 180]}, "seebeck_coefficient_by_axis_microvolt_per_K": {"best conducting": {"300 K": [675, 477, 282, 99], "600 K": [742, 544, 346, 150], "900 K": [787, 589, 391, 196]}, "second": {"300 K": [689, 491, 298, 129], "600 K": [774, 576, 378, 185], "900 K": [808, 609, 411, 213]}, "third": {"300 K": [662, 464, 269, 91], "600 K": [736, 538, 340, 145], "900 K": [775, 576, 378, 180]}}, "conductivity_over_relaxation_time_1e18_per_ohm_m_s": {"300 K": [0.0056, 0.056, 0.54, 4.4], "600 K": [0.0035, 0.035, 0.34, 2.9], "900 K": [0.0024, 0.024, 0.24, 2.1]}, "conductivity_over_relaxation_time_by_axis_1e18_per_ohm_m_s": {"best conducting": {"300 K": [0.0087, 0.087, 0.85, 6.8], "600 K": [0.0051, 0.051, 0.5, 4.2], "900 K": [0.0034, 0.034, 0.33, 2.9]}, "second": {"300 K": [0.0053, 0.053, 0.52, 4.6], "600 K": [0.0039, 0.039, 0.39, 3.5], "900 K": [0.0029, 0.029, 0.29, 2.7]}, "third": {"300 K": [0.0027, 0.027, 0.26, 1.8], "600 K": [0.0015, 0.015, 0.14, 1.2], "900 K": [0.00093, 0.0093, 0.092, 0.78]}}, "fermi_level_below_the_valence_band_top_eV": {"300 K": [-0.14, -0.08, -0.02, 0.06], "600 K": [-0.35, -0.23, -0.11, 0.02], "900 K": [-0.58, -0.4, -0.22, -0.03]}, "conductivity_mass_in_electron_masses": {"300 K": [5.0, 5.1, 5.2, 6.4], "600 K": [8.0, 8.0, 8.2, 9.6], "900 K": [12, 12, 12, 13]}, "seebeck_mass_in_electron_masses": {"300 K": [4.2, 4.2, 4.2, 4.0], "600 K": [3.7, 3.7, 3.7, 3.5], "900 K": [3.4, 3.4, 3.4, 3.2]}, "highest_power_factor_over_relaxation_time_1e10_W_per_m_K2_s": {"300 K": 6.2, "600 K": 8.1, "900 K": 8.5}, "doping_at_that_power_factor_per_cm3": {"300 K": 4e+20, "600 K": 7e+20, "900 K": 1e+21}, "seebeck_coefficient_at_that_power_factor_microvolt_per_K": {"300 K": 167, "600 K": 192, "900 K": 201}, "gap_of_these_bands_eV": 5.18}, "ground_state": {"method": "r²SCAN+rVV10", "program": "dft", "energy_above_hull_meV_per_atom": 0, "magnetic_order": "none"}, "notes_on_the_results": {"notes": ["The holes are so heavy that they may hop rather than move in bands, which the calculation assumes.", "The bands are r²SCAN's, corrected by a fit to HSE06's own levels at 36 k-points. Near the edges the fit misses a point that is left out of it by about 2 meV, on average.", "The bands have a gap of 5.18 eV, against a gap of 4.29 eV in r²SCAN with spin–orbit coupling.", "Within 0.3 eV of their top, the valence bands have maxima at Γ (one valley), at a point near k = (0.23, 0.5, −0.21) (2 valleys, 0.14 eV lower), at Γ (one valley, 0.16 eV lower), at the zone-boundary point k = (0, 0.5, 0.5) (one valley, 0.25 eV lower) and further off at other points. Here k is in the reciprocal axes of the conventional cell. Valleys with a barrier of under 15 meV between them count as one.", "The highest power factor is sought among the dopings of 10¹⁷ to 10²¹ per cm³ that give the coefficient the carriers' own sign, and leave the Fermi level within 0.5 eV of the gap. At 900 K it is still rising at one of those limits."]}, "run_times": {"this_property": ["r²SCAN single point (32 atoms, 24 k-points): 17 s on 4 vCPUs (AMD EPYC).", "r²SCAN single point (32 atoms, 90 k-points): 13 s on 16 vCPUs (AMD EPYC).", "r²SCAN single point with band energies (32 atoms, 24 k-points, bands at 73 k-points): 19 s on 16 vCPUs (AMD EPYC).", "r²SCAN single point with band energies (32 atoms, 24 k-points, bands at 5 k-points): 23 s on 4 vCPUs (AMD EPYC).", "r²SCAN+SOC single point with band energies, 4 runs (32 atoms, 24 k-points): from 32 s (bands at 6 k-points) to 1.7 min (bands at 57 k-points) on 16 vCPUs (Intel Xeon), summing to 4.5 min.", "Gaussian-process model of a hybrid's correction to the bands, 3 runs: 1 to 2 s each on 4 vCPUs (AMD EPYC), summing to 4 s.", "HSE06+SOC single point with band energies, 5 runs (32 atoms, 12 k-points, bands at 6 k-points, light settings): 61 s to 2.8 min each on 32 vCPUs, summing to 11 min.", "BoltzTraP2, band interpolation and Boltzmann transport (32 atoms, 17 bands, 119 irreducible k-points): 5 s on 4 vCPUs (AMD EPYC).", "BoltzTraP2, band interpolation and search for valleys (32 atoms, 17 bands, 119 irreducible k-points): 2 s on 4 vCPUs (AMD EPYC).", "Together these used 7.2 vCPU-hours."]}}